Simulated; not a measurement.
{"material": "amorphous SiO₂/largely crystalline HfO₂ with an oxide layer of 75% Mo and 25% La", "family": "dipole layers between amorphous silica and largely crystalline hafnia", "design": {"dopant": "Mo", "codopant": "La", "share": 25}, "added_cations_1e14_per_cm2": {"La": 1.81, "Mo": 5.44}, "method": "Learned potentials made this structure. NEP89 quenched the two films, and PET-MAD relaxed them, and then, with every mass set to 25 u, melted the middle of the stack at 5000 K, held it at 3200 K for 4.5 ps, cooled it to 1400 K in 9 ps and then to 100 K, and relaxed it. r²SCAN at 500 eV (PAW, Γ point, dipole correction) then relaxed it for up to 12 steps, towards 0.12 eV/Å. Atoms tagged 0 stayed where the potentials put them, and those tagged 2 moved as one body. The undoped stacks' and crystalline oxides' values were calculated beforehand in the DFT code, with the same PAW files. A threshold shift is the vacuum step of a blank, which is the same stack with a layer of HfO₂, less this stack's.", "check_against_measurements": "This method missed its check: for six elements, differences between mean shifts were 0.32 V off, where 0.25 was allowed and predicting no change gives 0.44. That supports a large change's direction, and not its size. The other quantities are unchecked. No measured shift was compared for Mo.", "limits": "There is no silicon channel, gate metal or fixed charge, and the layer was put at the interface by hand. The potentials have no explicit long-range electrostatics. PET-MAD's energies favour large dipoles more than r²SCAN's do, so it probably exaggerates differences between layers. The slab's free faces can set its gap. The melt's height is fixed by an assumed volume for each oxide, which the added thickness mostly repeats.", "note": "This is one small glass. Its step scatters from glass to glass by 0.6 to 1.2 V, depending on the layer, so only the mean of many is a prediction. A state's shares are as the DFT code divides it among the atoms, and another division would give other shares.", "zero_of_the_shifts": "The blank only adds HfO₂ to HfO₂, which should shift nothing, yet its vacuum step lies 0.26 ± 0.05 V from that of the stack with no layer, for an unknown cause. So the zero of these shifts is unsure by about that much, and those from the blank were mostly more negative than the measured ones.", "threshold_shift_of_all_cells_V": {"mean": -0.326, "standard_error": 0.084, "cells": 125, "mean_from_the_stack_with_no_layer": -0.053}, "r2SCAN": {"vacuum_step_hafnia_less_silica_eV": -0.942, "slab_gap_eV": 2.267, "highest_filled_state_shares": {"Si": 0.0, "O": 0.94, "Hf": 0.06, "Mo": 0.0, "La": 0.0}, "lowest_empty_state_shares": {"Si": 0.01, "O": 0.38, "Hf": 0.0, "Mo": 0.59, "La": 0.02}, "threshold_shift_V": -0.664, "largest_force_left_eV_per_angstrom": 1.241, "dopants": {"La": {"effective_coordination_number": 4.51, "oxygen_bond_angstrom": 2.375, "share_of_its_oxygens_on_Si": 0.5, "share_of_its_oxygens_on_Hf": 0.12}, "Mo": {"effective_coordination_number": 3.96, "oxygen_bond_angstrom": 1.784, "share_of_its_oxygens_on_Si": 0.21, "share_of_its_oxygens_on_Hf": 0.33}}, "Si_O_Si_bridges": 42, "oxygens_on_one_Si": 12, "O_O_bonds": 0}, "structure_from_the_learned_potentials": {"cell_angstrom": [10.5, 10.5, 31.0], "elements": "Si Si O O Si O O Si O Si Si Si O O O O Si Si O O O O Si O O O O O Si O Si O O O O O Si O Si O Si O O O O O O O O O Si O Si Si Si Si O Si O O O O O Si Si O O O O O O Si O Hf O Hf O O O O O O O O O Hf O Hf Hf O O O O O O Hf Hf O Hf Hf O O O O O O Hf Hf O Hf Hf Hf O O Hf O Hf O O Hf O Hf O O Hf Hf O Hf O O O O O O Hf O O O O Hf O Hf O O O O O O Mo O Mo O O O O O O O O O O Mo O O O La Mo O O La Mo O Mo", "tags": "01100001000110100010110101011010010101101011100000010111000111101101010122212111112121121221121211112112222111212221222222221211222111221122111111111111111111111111111111111", "positions_angstrom": [[4.136, 7.156, 6.553], [0.595, 8.842, 13.574], [7.805, 2.213, 11.184], [8.192, 3.64, 8.871], [0.783, 10.255, 6.205], [3.46, 0.611, 9.237], [5.888, 6.121, 8.771], [4.867, 6.18, 11.843], [10.328, 5.417, 8.15], [1.398, 2.364, 6.698], [1.23, 7.497, 6.124], [7.996, 5.647, 12.267], [0.283, 8.713, 11.969], [1.045, 3.868, 6.274], [2.834, 2.735, 10.585], [9.166, 0.664, 9.07], [3.33, 0.616, 7.629], [4.938, 7.411, 9.168], [6.462, 6.182, 12.17], [4.761, 0.127, 7.09], [5.467, 2.728, 10.325], [8.144, 4.642, 13.536], [5.347, 4.935, 7.749], [2.955, 0.486, 12.008], [4.253, 4.158, 8.658], [6.476, 3.942, 15.375], [7.31, 9.97, 7.306], [0.877, 6.529, 10.443], [10.155, 7.472, 11.139], [4.71, 5.647, 6.434], [8.597, 3.35, 10.378], [0.608, 2.029, 8.079], [0.932, 1.259, 5.569], [1.077, 0.749, 10.346], [3.703, 7.352, 8.111], [4.218, 4.868, 11.207], [5.804, 9.42, 7.374], [6.022, 3.154, 12.838], [7.133, 3.425, 13.997], [8.168, 1.87, 6.924], [10.48, 1.53, 9.47], [9.794, 10.191, 6.801], [8.481, 0.253, 15.92], [0.736, 10.391, 14.136], [3.858, 7.76, 17.32], [0.265, 6.257, 5.68], [1.03, 7.616, 7.753], [5.348, 8.243, 6.306], [2.071, 10.156, 7.223], [5.714, 8.797, 8.878], [7.937, 3.423, 7.298], [10.13, 2.807, 10.424], [8.584, 0.428, 7.548], [2.67, 1.075, 10.554], [4.155, 3.627, 10.18], [6.981, 4.749, 16.687], [6.418, 3.913, 7.121], [10.377, 4.962, 6.587], [2.784, 7.264, 5.696], [4.627, 7.416, 10.766], [1.932, 4.694, 13.273], [8.405, 4.807, 10.977], [7.873, 1.995, 14.166], [0.256, 6.779, 8.918], [6.237, 2.079, 11.595], [9.084, 6.844, 12.196], [2.973, 2.084, 7.0], [9.549, 7.718, 9.613], [0.846, 8.879, 5.354], [6.292, 9.138, 16.686], [8.918, 4.305, 6.343], [7.247, 0.675, 14.96], [3.519, 0.304, 25.582], [10.139, 7.301, 24.119], [6.005, 2.052, 23.819], [8.641, 5.702, 21.53], [6.003, 5.551, 23.826], [0.536, 4.116, 17.829], [7.517, 0.009, 20.98], [6.802, 2.396, 20.799], [4.635, 7.193, 22.05], [7.149, 0.854, 18.464], [0.754, 9.05, 23.826], [9.836, 5.69, 19.968], [0.752, 5.552, 23.832], [0.724, 7.252, 20.302], [9.368, 2.332, 19.64], [2.226, 2.052, 25.211], [10.15, 9.624, 16.069], [8.768, 3.8, 25.587], [8.728, 2.057, 23.623], [10.012, 7.274, 22.028], [9.833, 0.341, 22.02], [3.481, 2.059, 23.627], [6.642, 10.002, 14.074], [10.139, 3.802, 24.116], [3.008, 2.034, 21.379], [1.843, 5.525, 19.916], [0.654, 3.868, 20.15], [8.574, 1.867, 21.52], [6.004, 9.051, 23.824], [1.898, 7.876, 13.883], [9.619, 3.75, 21.826], [3.48, 9.05, 23.63], [3.517, 3.801, 25.585], [8.726, 5.551, 23.63], [2.225, 5.55, 25.216], [3.334, 9.094, 21.514], [4.451, 2.094, 19.846], [8.867, 9.096, 21.451], [2.225, 9.05, 25.214], [5.704, 0.477, 20.098], [8.768, 0.304, 25.577], [8.766, 7.302, 25.589], [7.474, 9.05, 25.212], [1.54, 9.349, 16.832], [10.142, 0.302, 24.11], [6.326, 3.8, 25.637], [3.476, 5.551, 23.629], [7.476, 2.052, 25.207], [3.516, 7.301, 25.584], [4.892, 0.302, 24.112], [6.329, 0.304, 25.637], [1.076, 3.8, 25.643], [3.183, 5.498, 21.515], [7.474, 5.55, 25.214], [4.538, 3.85, 21.86], [5.61, 3.822, 19.958], [1.079, 0.303, 25.637], [1.076, 7.304, 25.646], [6.326, 7.302, 25.639], [5.977, 1.364, 15.82], [2.242, 0.183, 21.553], [2.298, 8.559, 19.55], [4.888, 3.801, 24.112], [8.728, 9.048, 23.629], [8.617, 5.106, 16.543], [2.14, 7.37, 21.753], [0.754, 2.053, 23.824], [4.889, 7.299, 24.113], [5.019, 8.985, 20.202], [5.86, 7.094, 20.476], [0.735, 5.712, 15.473], [1.929, 3.856, 21.818], [3.204, 1.97, 16.884], [10.066, 0.282, 17.884], [9.936, 8.331, 14.559], [4.75, 0.371, 21.919], [2.474, 6.054, 14.209], [5.744, 0.602, 11.793], [7.225, 7.821, 17.131], [3.368, 5.517, 15.518], [4.53, 5.627, 19.916], [3.522, 2.351, 14.199], [6.463, 6.307, 16.395], [6.427, 4.161, 18.067], [7.043, 7.579, 18.858], [4.055, 6.632, 13.156], [7.514, 7.517, 21.555], [0.246, 3.089, 15.138], [8.964, 8.183, 16.938], [4.132, 1.404, 15.594], [4.122, 10.385, 18.218], [3.714, 10.26, 15.096], [9.927, 8.7, 19.875], [4.752, 9.532, 12.952], [2.989, 9.082, 17.92], [8.83, 2.718, 16.929], [6.93, 5.191, 20.724], [1.441, 2.062, 13.315], [10.332, 4.397, 16.269], [1.707, 2.288, 19.88], [8.784, 1.46, 18.109]]}, "structure_after_r2SCAN": {"cell_angstrom": [10.5, 10.5, 31.0], "elements": "Si Si O O Si O O Si O Si Si Si O O O O Si Si O O O O Si O O O O O Si O Si O O O O O Si O Si O Si O O O O O O O O O Si O Si Si Si Si O Si O O O O O Si Si O O O O O O Si O Hf O Hf O O O O O O O O O Hf O Hf Hf O O O O O O Hf Hf O Hf Hf O O O O O O Hf Hf O Hf Hf Hf O O Hf O Hf O O Hf O Hf O O Hf Hf O Hf O O O O O O Hf O O O O Hf O Hf O O O O O O Mo O Mo O O O O O O O O O O Mo O O O La Mo O O La Mo O Mo", "tags": "01100001000110100010110101011010010101101011100000010111000111101101010122212111112121121221121211112112222111212221222222221211222111221122111111111111111111111111111111111", "positions_angstrom": [[4.136, 7.156, 6.553], [0.805, 8.754, 13.586], [7.87, 2.326, 11.228], [8.192, 3.64, 8.871], [0.783, 10.255, 6.205], [3.46, 0.611, 9.237], [5.888, 6.121, 8.771], [4.942, 6.173, 11.804], [10.328, 5.417, 8.15], [1.398, 2.364, 6.698], [1.23, 7.497, 6.124], [8.09, 5.69, 12.208], [0.453, 8.694, 11.99], [1.045, 3.868, 6.274], [2.852, 2.748, 10.564], [9.166, 0.664, 9.07], [3.33, 0.616, 7.629], [4.938, 7.411, 9.168], [6.55, 6.152, 11.993], [4.761, 0.127, 7.09], [5.5, 2.778, 10.396], [8.173, 4.727, 13.509], [5.347, 4.935, 7.749], [3.022, 0.538, 11.996], [4.253, 4.158, 8.658], [6.575, 4.093, 15.445], [7.31, 9.97, 7.306], [0.898, 6.512, 10.43], [10.234, 7.505, 11.143], [4.71, 5.647, 6.434], [8.689, 3.394, 10.363], [0.608, 2.029, 8.079], [0.932, 1.259, 5.569], [1.097, 0.688, 10.298], [3.703, 7.352, 8.111], [4.218, 4.875, 11.221], [5.804, 9.42, 7.374], [6.1, 3.13, 12.943], [7.215, 3.518, 14.069], [8.168, 1.87, 6.924], [10.498, 1.504, 9.466], [9.794, 10.191, 6.801], [8.879, 0.257, 15.891], [1.165, 10.234, 14.26], [4.377, 7.683, 17.677], [0.265, 6.257, 5.68], [1.03, 7.616, 7.753], [5.348, 8.243, 6.306], [2.071, 10.156, 7.223], [5.714, 8.797, 8.878], [7.937, 3.423, 7.298], [10.188, 2.806, 10.371], [8.584, 0.428, 7.548], [2.655, 1.099, 10.547], [4.171, 3.636, 10.187], [7.254, 4.834, 16.716], [6.418, 3.913, 7.121], [10.377, 4.962, 6.587], [2.784, 7.264, 5.696], [4.612, 7.402, 10.759], [2.482, 4.446, 13.646], [8.639, 4.866, 10.957], [8.046, 2.175, 14.399], [0.256, 6.779, 8.918], [6.317, 2.124, 11.637], [9.128, 6.936, 12.2], [2.973, 2.084, 7.0], [9.604, 7.768, 9.628], [0.846, 8.879, 5.354], [6.718, 9.241, 16.735], [8.918, 4.305, 6.343], [7.542, 0.806, 15.176], [4.039, 0.574, 25.733], [10.659, 7.571, 24.27], [6.525, 2.322, 23.969], [9.165, 5.972, 21.662], [6.522, 5.821, 23.977], [0.844, 4.295, 17.979], [8.021, 0.304, 21.399], [7.42, 2.671, 20.857], [5.14, 7.487, 22.19], [7.87, 0.72, 18.756], [1.273, 9.32, 23.977], [10.348, 5.983, 20.099], [1.271, 5.822, 23.983], [1.224, 7.555, 20.392], [10.051, 2.363, 19.824], [2.746, 2.322, 25.361], [10.507, 9.587, 16.083], [9.287, 4.07, 25.738], [9.248, 2.327, 23.774], [10.544, 7.552, 22.159], [10.402, 0.595, 22.175], [4.001, 2.329, 23.777], [6.763, 10.272, 14.26], [10.658, 4.072, 24.266], [3.567, 2.319, 21.504], [2.356, 5.811, 20.048], [1.2, 4.146, 20.271], [9.153, 2.122, 21.696], [6.523, 9.321, 23.974], [2.047, 7.708, 13.848], [10.143, 4.022, 21.945], [3.999, 9.32, 23.781], [4.037, 4.071, 25.736], [9.245, 5.821, 23.781], [2.745, 5.82, 25.366], [3.861, 9.379, 21.63], [5.044, 2.286, 19.985], [9.396, 9.356, 21.641], [2.744, 9.32, 25.365], [6.335, 0.74, 20.383], [9.287, 0.574, 25.728], [9.286, 7.572, 25.74], [7.994, 9.32, 25.362], [1.788, 8.853, 16.948], [10.662, 0.572, 24.261], [6.846, 4.07, 25.787], [3.996, 5.821, 23.78], [7.996, 2.322, 25.358], [4.036, 7.571, 25.734], [5.411, 0.572, 24.263], [6.848, 0.574, 25.787], [1.596, 4.07, 25.793], [3.688, 5.78, 21.652], [7.994, 5.82, 25.364], [5.055, 4.09, 21.985], [6.14, 4.071, 20.095], [1.598, 0.573, 25.788], [1.596, 7.574, 25.797], [6.846, 7.572, 25.79], [6.384, 1.406, 16.261], [2.784, 0.472, 21.638], [2.785, 8.847, 19.554], [5.408, 4.071, 24.262], [9.248, 9.318, 23.779], [8.888, 5.047, 16.448], [2.657, 7.678, 21.829], [1.274, 2.323, 23.974], [5.408, 7.569, 24.264], [5.537, 9.301, 20.317], [6.372, 7.353, 20.63], [1.035, 5.674, 15.524], [2.441, 4.134, 21.964], [3.328, 1.958, 16.653], [10.723, 0.442, 17.74], [10.111, 8.331, 14.561], [5.274, 0.643, 22.107], [2.787, 6.021, 14.346], [5.893, 0.618, 11.782], [7.607, 7.917, 17.232], [3.688, 5.823, 15.72], [5.047, 5.88, 20.085], [4.312, 1.291, 14.291], [6.822, 6.42, 16.515], [6.812, 4.3, 18.155], [7.466, 7.787, 18.971], [4.278, 6.559, 13.22], [8.036, 7.781, 21.676], [0.613, 3.042, 15.375], [9.358, 8.185, 17.027], [4.582, 0.88, 16.121], [4.453, 10.528, 18.006], [4.066, 9.679, 15.707], [10.41, 9.012, 20.016], [4.892, 9.749, 13.158], [3.387, 9.042, 17.823], [9.205, 2.74, 17.192], [7.453, 5.461, 20.843], [2.145, 1.975, 13.846], [10.643, 4.406, 16.39], [2.351, 2.646, 19.955], [9.424, 1.485, 18.329]]}, "run_times": ["melt and quench of 2 cells with the learned potential PET-MAD, 64 runs (173 atoms): 2,351 to 5,609 s each on 4 vCPUs (AMD EPYC, Intel Xeon).", "r²SCAN relaxation, 127 runs (173 atoms): 161 to 933 s each on 16 vCPUs (AMD EPYC, Intel Xeon).", "HSE06 single point, 4 runs (173 atoms): 524 to 1,061 s each on 16 vCPUs (AMD EPYC, Intel Xeon)."]}